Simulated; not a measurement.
{"formula": "Sr3Ag2Sn3", "space_group": "Cmcm", "property": "electric field gradients and quadrupole couplings", "method": {"name": "r²SCAN", "program": "dft", "known_error": "In our tests on 74 crystals, 83 quadrupole couplings of various elements lay typically 10% from the measured ones, and within 25% four times in five, though small ones can be far off."}, "notes": ["The gradients are for atoms at rest. Vzz is the tensor's principal value of largest size. A coupling is the size of eQVzz/h, for the isotope's tabulated quadrupole moment Q (Stone, IAEA, INDC(NDS)-0833, 2021). A site's number counts its element's sites in the structure's order.", "Spin–orbit coupling is left out, which can move the gradients at and beside Sn. In our tests it moved some heavy elements' by next to nothing, and Bi's in Bi₂Se₃ by over half."], "caution": "Some of these results are doubtful; see the notes after them.", "values": {"sites": {"Sr1": {"Vzz_1e21_V_per_m2": 2.12, "asymmetry": 0.26, "Vzz_axis": "along a", "isotope": "87Sr", "quadrupole_coupling_size_MHz": 15.6, "highest_NQR_line_MHz": 2.59}, "Sr2": {"Vzz_1e21_V_per_m2": 3.04, "asymmetry": 0.25, "Vzz_axis": "towards a neighbouring Sn", "isotope": "87Sr", "quadrupole_coupling_size_MHz": 22.4, "highest_NQR_line_MHz": 3.72}, "Ag": {"Vzz_1e21_V_per_m2": 7.13, "asymmetry": 0.44}, "Sn1": {"Vzz_1e21_V_per_m2": 7.54, "asymmetry": 0.05}, "Sn2": {"Vzz_1e21_V_per_m2": 12.7, "asymmetry": 0.3}}}, "structure": {"cell": {"a": 4.878, "b": 11.676, "c": 16.411}, "sites": [["Sr", "4c", 0, 0.1255, 0.25], ["Sr", "8f", 0, 0.4028, 0.109], ["Ag", "8f", 0, 0.2991, 0.5999], ["Sn", "4c", 0, 0.8298, 0.25], ["Sn", "8f", 0, 0.1133, 0.0381]], "relaxed_in": "r²SCAN", "starting_structure": "a calculated one from the Alexandria database"}, "ground_state": {"method": "r²SCAN", "program": "dft", "energy_above_hull_meV_per_atom": 33, "magnetic_order": "none"}, "notes_on_the_results": {"notes": ["At Ag, Sn1 and Sn2, a coarser mesh of k-points may change the gradient by up to a quarter, or by 0.04 × 10²¹ V/m² where it is small."]}, "run_times": {"this_property": ["r²SCAN single point with electric field gradients, 2 runs (16 atoms): 15 s (240 k-points) and 29 s (480 k-points) on 16 vCPUs (AMD EPYC)."]}}